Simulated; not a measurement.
{"formula": "NbMn4Pt", "space_group": "F-43m", "property": "magnetic ground state among collinear orders", "method": {"name": "r²SCAN", "program": "dft", "known_error": "On metals of V to Ni other than oxides and halides in our tests, it told rightly whether a magnet has a net moment or is an antiferromagnet in 82 of 96, made strong magnets' net moments 14% too large on average, and gave moments to 13 of 22 that have no magnetic order. Its competing phases and elements may have used any of our builds. Put on one zero, their energies agreed within 0.13 meV per atom in nine of ten, but about one magnetic run in fifty ended in another state."}, "notes": ["The moments are spins alone, and a site's is that within a sphere whose radius is about 0.4 of its atom's shortest bond.", "The values with spin–orbit coupling rest on a further run, with no atom moved and the spins started along c. All the others leave it out.", "Plain r²SCAN's moments in the antiferromagnetic metals that we tested were about right where the measured ones are large, but 1 to 2 μB too high where those are about 2 μB or less. Plain r²SCAN also gives moments, small or large, to many metals that have no magnetic order."], "caution": "Some of these results are doubtful; see the notes after them.", "structure": {"cell": {"a": 6.938}, "sites": [["Nb", "4a", 0, 0, 0], ["Mn", "16e", 0.6236, 0.6236, 0.6236], ["Pt", "4c", 0.25, 0.25, 0.25]], "relaxed_in": "r²SCAN", "starting_structure": "a calculated one from the Alexandria database"}, "values": {"magnetic_order": "antiferromagnetic", "kind_of_order_is_decided_in_this_method": true, "net_moment_μB_per_formula_unit": 0.0, "site_moments_μB": {"Mn": [2.93, -2.93], "Pt": [0.16, -0.16]}, "with_spin_orbit": {"sizes_of_spin_moments_μB": {"Mn": 2.92, "Pt": 0.16}}, "without_it_on_the_same_k_points": {"sizes_of_spin_moments_μB": {"Mn": 2.92, "Pt": 0.16}}, "list_of_orders": [{"order": "the ground state's order (spins opposed in 2/3 of the Mn–Mn pairs at 2.42 Å, none at 2.48 Å and 2/3 at 4.25 Å)", "energy_meV_per_magnetic_atom": -176}, {"order": "spins opposed in 2/3 of the Mn–Mn pairs at 2.42 Å, 2/3 at 2.48 Å and 2/3 at 4.25 Å", "energy_meV_per_magnetic_atom": -143}, {"order": "spins opposed in 2/3 of the Mn–Mn pairs at 2.42 Å, 2/3 at 2.48 Å and 1/3 at 4.25 Å", "energy_meV_per_magnetic_atom": -88}, {"order": "spins opposed in none of the Mn–Mn pairs at 2.42 Å, 2/3 at 2.48 Å and 2/3 at 4.25 Å", "energy_meV_per_magnetic_atom": -36}, {"order": "parallel spins on Mn with Nb opposed", "energy_meV_per_magnetic_atom": 0}]}, "ground_state": {"method": "r²SCAN", "program": "dft", "energy_above_hull_meV_per_atom": 201}, "notes_on_the_results": {"notes": ["By their coarse meshes of k-points, the list's energies can be several meV off.", "Spins are opposed in 2/3 of the Mn–Mn pairs at 2.42 Å and in none at 2.48 Å. The spins form (100) layers 1.8 Å apart, two up and two down.", "This is the lowest state found from 18 collinear starts. The list's distances and energies, per Mn, are from rougher runs with fewer k-points, on one structure close to the final one. With the two compared states relaxed and with the full k-points, this state lies 135 meV per Mn below the state that parallel spins led to. Some spins of a parallel start turned over by themselves, so there is no relaxed parallel state to compare with.", "In its magnetic order, a distortion strains the crystal by up to 0.9% and shifts atoms by up to 0.04 Å, which is averaged out in the structure that is given."]}}